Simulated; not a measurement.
{"title": "The binding of C–F pairs in Cu", "host": {"structure": "face-centred cubic", "space_group": "Fm-3m (225)", "sites_in_the_supercell": 108, "its_shortest_side_Å": 10.7}, "method": "Plane-wave PAW DFT in VASP 6.6.1, at 0 K and with no zero-point energy, in one periodic supercell of the ideal crystal. The learned potential PET-MAD proposed starts, and r²SCAN relaxed them. PBEsol and RPBE are single points on those structures, scaled to each one's own volume, and might themselves prefer others. All three share r²SCAN's corrections for a denser k-mesh and for elastic images. Relaxations were at a fixed lattice, at 420 eV on a 2×2×2 shifted mesh. The pairs' began shaken, and any symmetry that they nearly ended with was then made exact. The guests' values are from final single points at 500 eV, on a 4×4×4 shifted mesh, with Gaussian smearing of 0.2 eV extrapolated to none. The denser mesh is 6×6×6 shifted, with r²SCAN's density held, so VASP warns of its stress and forces, which aren't used. The potential relaxed 45 placings of the pair, and r²SCAN 3 of those: the nearest few, and the potential's lowest. So a lower form, or a bound one further apart, can have been missed. Sites are compared without the correction for images, with a replaced atom going to the bulk. No run with a guest had spin.", "definitions": "A binding energy is the total energy of the two lone guests' cells, less that of the pair's cell and the perfect one, so it's positive where they attract. It's corrected for each cell's elastic energy with its periodic images, by point dipoles in an anisotropic continuum, from r²SCAN's stresses and stiffness in all three methods. Each guest is on the site that r²SCAN found lowest for it alone, of those listed as tried, and may shift in a pair. Only the lowest place of each sort is given, and another, such as a second kind of void, can lie within 0.03 eV. The host lacks only the atoms that the guests replace. No further vacancy, antisite or third guest takes part, and nothing precipitates, though any of those may lie far lower. Spins are collinear, with no spin–orbit coupling. A relaxation volume is that by which the free crystal would swell, and a moment is that in the atom's own sphere. A guest's neighbours are the host's atoms up to 0.35 Å beyond its nearest. A lone guest's offset of under 0.1 Å from its site may only be left from a shaken start.", "lab_check": "Pairs of a substitutional and an interstitial guest missed our mark against measurements. For O with Ti, V and Ta in Nb, r²SCAN binds too weakly by 0.19, 0.14 and 0.24 eV (27, 25 and 80%), so its mean error is 37% of their mean binding, where the mark was 30%. The signs and the order are right. Those measurements (Lauf and Altstetter, Acta Metall. 27, 1979) rest on a model of trapping in alloys of a few per cent. No other host, and no interstitial but O, was checked.", "known_errors": "The cell's size is probably the largest error. Going from 108 to 256 atoms moved r²SCAN's binding energy of the closest pair by 0.004 eV (2%) for Al–Al in Cu and 0.005 (10%) for Cu–Cu in Al, but by 0.08 (48%) for Ti–O in Al, whose greatest fell by 0.06 (60%). So one of under about 0.1 eV may be the cell's, even where the methods agree. Relaxing at the coarser settings can leave 0.02 eV, which is 20% of a weak binding of 0.1 eV. In five cases, denser meshes moved r²SCAN's by up to 0.024 eV (at most 14% of a case's largest), and the other two methods', with the shared correction, by up to 0.04 (at most 42%). In two, a higher cutoff with harder datasets moved them by up to 0.008 eV (5%). Those tests moved a lone guest's relaxation volume by up to 1.3 Å³ (20%). A harder search with the same potential, from another seed, found no lower pair in 6 of 6 cases. All these tests were in Al or Cu, but for one of the self-consistent mesh in Mo. Halving the smearing moves a binding energy by 0.005 eV on average (5% of a weak one), and by up to 0.025. No second code has repeated these values.", "host's_volume_per_atom_Å³": {"r²SCAN": 11.39, "PBEsol": 11.31, "RPBE": 12.41}, "lone_guests_in_r²SCAN": {"C": {"site": "between the sites", "other_sites_tried_eV_above_it": {"off-centre in a vacancy of Cu": 0.98}, "neighbours_Å": "6 Cu at 1.91", "Bader_charge": -0.93, "relaxation_volume_Å³": 9.6, "principal_elastic_dipoles_eV": [9.8, 9.8, 9.8]}, "F": {"site": "in place of Cu", "other_sites_tried_eV_above_it": {"between the sites": 0.93}, "neighbours_Å": "1 Cu at 2.26, 2 Cu at 2.35, 1 Cu at 2.45, 2 Cu at 2.49", "off_its_site_Å": 0.36, "Bader_charge": -0.75, "relaxation_volume_Å³": 0.9, "principal_elastic_dipoles_eV": [0.8, 0.9, 1.0]}}, "pairs": [{"distance_Å": 2.61, "binding_energy_eV": {"r²SCAN": 0.071, "PBEsol": -0.001, "RPBE": -0.022}, "of_which_the_corrections_eV": {"for_images": 0.005, "to_the_densest_mesh": -0.023}, "r²SCAN": {"shared_neighbours": 0, "change_in_relaxation_volume_Å³": 0.3, "host's_largest_move_Å": 0.15, "C": {"neighbours_Å": "4 Cu at 1.88, 1 Cu at 1.92", "Bader_charge": -0.79}, "F": {"neighbours_Å": "4 Cu at 2.14", "off_its_site_Å": 0.81, "Bader_charge": -0.75}}}, {"distance_Å": 3.44, "binding_energy_eV": {"r²SCAN": 0.24, "PBEsol": 0.209, "RPBE": 0.193}, "of_which_the_corrections_eV": {"for_images": 0.004, "to_the_densest_mesh": -0.023}, "r²SCAN": {"shared_neighbours": 0, "change_in_relaxation_volume_Å³": 0.0, "host's_largest_move_Å": 0.15, "C": {"neighbours_Å": "3 Cu at 1.89, 3 Cu at 1.93", "Bader_charge": -0.95}, "F": {"neighbours_Å": "2 Cu at 2.22, 1 Cu at 2.35, 2 Cu at 2.49", "off_its_site_Å": 0.44, "Bader_charge": -0.75}}}, {"distance_Å": 3.57, "binding_energy_eV": {"r²SCAN": 0.044, "PBEsol": 0.027, "RPBE": 0.025}, "of_which_the_corrections_eV": {"for_images": 0.006, "to_the_densest_mesh": -0.021}, "r²SCAN": {"shared_neighbours": 1, "change_in_relaxation_volume_Å³": 0.4, "host's_largest_move_Å": 0.16, "C": {"neighbours_Å": "2 Cu at 1.90, 2 Cu at 1.91, 2 Cu at 1.93", "Bader_charge": -0.94}, "F": {"neighbours_Å": "1 Cu at 2.17, 2 Cu at 2.27, 1 Cu at 2.30", "off_its_site_Å": 0.54, "Bader_charge": -0.76}}}], "greatest_binding_energy_of_these_eV": {"r²SCAN": 0.24, "PBEsol": 0.209, "RPBE": 0.193}, "the_methods'_agreement": {"the_closest_form": "attracts in r²SCAN; is within 0.02 eV of no binding in PBEsol; repels in RPBE", "each_method's_lowest_form": "attracts in r²SCAN, PBEsol and RPBE", "methods_that_prefer_another_form_than_r²SCAN's_by_over_0.02_eV": "none"}, "pairing_constant": {"about": "The number of pairs over the product of the lone guests' numbers, all three counted per host atom, in a dilute solution at equilibrium. It's summed over the listed forms that bind, each by its number of orientations, and has no vibrational or magnetic entropy, so it's good only to an order of magnitude at best. It's less sure where a lone guest rattles on its site, as F does in Cu, whose 24 orientations could as well count as one. The guests may not move fast enough to reach it.", "log10_at_100_°C": {"r²SCAN": 3.2, "PBEsol": 2.8, "RPBE": 2.6}, "log10_at_400_°C": {"r²SCAN": 1.8, "PBEsol": 1.6, "RPBE": 1.5}}, "atoms_near_r²SCAN's_lowest_pair_Å": "C 0.00 0.00 0.00; F 1.92 -1.92 -2.11; Cu -0.06 -1.89 0.05; Cu 1.89 0.06 0.05; Cu -0.06 0.06 -1.89; Cu -0.04 0.04 1.93; Cu -1.93 0.04 0.05; Cu -0.04 1.93 0.05; Cu 1.73 -3.58 -3.57; Cu 3.58 -1.73 -3.57; Cu 3.56 -3.56 -1.73; Cu -0.08 -1.76 -3.58; Cu 1.76 0.08 -3.58; Cu -0.08 -3.59 -1.76; Cu 3.59 0.08 -1.76; Cu 1.76 -3.58 0.07; Cu 3.58 -1.76 0.07; Cu 1.77 -1.77 1.83; Cu -1.84 -1.77 -1.77; Cu 1.77 1.84 -1.77; Cu -1.86 1.86 -1.77; Cu -1.86 -1.77 1.86; Cu 1.77 1.86 1.86; Cu -1.85 1.85 1.85; Cu 1.75 -1.75 -5.34", "run_times": ["a reference's energy against its size, by r²SCAN in VASP (1 atoms): 138 s on 32 vCPUs (AMD EPYC).", "a reference's energy against its size, by PBEsol in VASP (1 atoms): 50 s on 32 vCPUs (AMD EPYC).", "a reference's energy against its size, by RPBE in VASP (1 atoms): 55 s on 32 vCPUs (AMD EPYC).", "a relaxation by r²SCAN at the quick settings, in VASP, 12 runs (108 to 109 atoms): 539 to 7,727 s each on 32 vCPUs (AMD EPYC, Intel Xeon).", "the strained host, for its stiffness, by r²SCAN in VASP, 6 runs (1 atoms): 391 to 592 s each on 32 vCPUs (AMD EPYC).", "tests of the perfect cell for a distortion and a moment, by r²SCAN in VASP (108 atoms): 4,659 s on 32 vCPUs (AMD EPYC).", "a single point by r²SCAN at the final settings, and on a denser mesh with its density held, in VASP, 10 runs (108 to 109 atoms): 1,331 to 12,354 s each on 32 vCPUs (AMD EPYC, Intel Xeon).", "a search with the learned potential PET-MAD, 9 runs: 43 to 342 s each on 8 vCPUs (AMD EPYC, Intel Xeon).", "a single point by PBEsol at the final settings, in VASP, 6 runs (108 to 109 atoms): 366 to 2,049 s each on 32 vCPUs (AMD EPYC, Intel Xeon).", "a single point by RPBE at the final settings, in VASP, 6 runs (108 to 109 atoms): 449 to 2,665 s each on 32 vCPUs (AMD EPYC, Intel Xeon)."]}